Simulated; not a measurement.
{"formula": "Sc3MgZr2", "space_group": "P4/mmm", "property": "optical response and colour of a metal", "method": {"name": "r²SCAN", "program": "dft", "known_error": "In our tests on 21 metals, its reflectance near 633 nm missed the measured one by 4 percentage points in the median, but by 19 to 28 in copper, TiN and AuAl₂, and in an earlier test by 38 in VN."}, "notes": ["The spectrum is that of independent particles, without local fields or spin–orbit coupling. The free electrons' damping isn't calculated, but taken as 0.1 eV. The transitions between bands are smeared by 0.1 eV, and their lifetimes, which would smooth peaks and dips, are left out.", "A reflectance is a flat surface's at normal incidence, and the colour is that of its mirror reflection in daylight. They and ε are means over polarisations. The film is free-standing and has that mean ε, and the sunlight is AM1.5G. The sphere is far smaller than the wavelength, and a value for a range is a mean over photon energy.", "The lowest plasmon is taken as the first energy at which ε₁ rises through zero with an ε₂ under 2, or under 5 if that zero is sharp. The strongest peak of energy loss can lie far higher. Over 8 eV ε₁ often grazes zero, so the plasmon can be many eV wide, and another zero could have counted. Its energy hasn't been tested against measurement."], "values": {"unscreened_plasma_energy_of_free_electrons_eV": 3.15, "least_unscreened_plasma_energy_over_polarisations_eV": 2.0, "polarisation_of_plasmon_and_onset": "across c", "lowest_plasmon_eV": 13.95, "interband_onset_eV": null, "reflectance_percent": {"450 nm": 51, "550 nm": 55, "633 nm": 57, "650 nm": 57}, "permittivity_at_633_nm": {"ε1": -4.1, "ε2": 18}, "interband_ε2": {"0.5 eV": 87, "0.75 eV": 55, "1 eV": 42, "1.25 eV": 28, "1.5 eV": 21, "2 eV": 18, "3 eV": 12, "5 eV": 5.3}, "plasmonic_quality_−ε1/ε2_at_633_nm": 0.22, "colour_CIELAB": {"L*": 79, "a*": 0, "b*": 4, "C*": 4}, "sunlight_absorbed_by_an_opaque_piece_percent": 39, "daylight_through_a_10_nm_film_percent": 27, "width_of_hyperbolic_range_eV": 0.0, "absorption_of_a_small_sphere_in_water_um2_per_um3": {"400 to 700 nm": 19, "700 to 1350 nm": 5.5}, "mean_interband_ε2_from_800_to_2500_nm": 43}, "structure": {"cell": {"a": 3.252, "c": 13.495}, "sites": [["Sc", "1a", 0, 0, 0], ["Sc", "2g", 0, 0, 0.3309], ["Mg", "1d", 0.5, 0.5, 0.5], ["Zr", "2h", 0.5, 0.5, 0.1707]], "relaxed_in": "r²SCAN", "starting_structure": "a calculated one from the Alexandria database"}, "ground_state": {"method": "r²SCAN", "program": "dft", "energy_above_hull_meV_per_atom": 21, "magnetic_order": "none"}, "notes_on_the_results": {"notes": ["The free electrons' plasma energy is 3.15 eV (3.6 across c and 2.0 along c). The plasmon is given for light polarised across c, where the crystal conducts best. With the transitions between bands, the lowest plasmon lies at 13.95 eV, where that polarisation's ε₁ rises through zero and ε₂, with the free electrons' part, is 0.34.", "Up to 8 eV, the mean ε₂ of the transitions between bands has a local peak of 5.0 at 6.9 eV. For light polarised across c, the ε₂ of the transitions between bands is already over 1 at 0.3 eV, the lowest energy that is looked at, so no onset is given. A clear window, in which it stays under 1 just above the plasmon, is looked for only where the plasmon lies under 5 eV.", "At 633 nm, depending on the polarisation, it reflects 58% across c and 55% along c, a contrast of 3 points.", "The absorption of a small sphere of it in water has no strong, clear peak between 0.5 and 5 eV, but rises to 101 μm² per μm³ by 5 eV. The sphere's plasmon needs ε₁ near −3.5 and a small ε₂.", "From 0.3 eV, the lowest energy that is looked at, to 0.84 eV, ε₁ is negative for one polarisation and positive for another. But to count as hyperbolic it has to be larger in size than ε₂ in both, and no such range is 0.05 eV wide. Within that stretch it comes nearest at 0.35 eV, where ε is −48 + 116i across c and 36 + 85i along c."]}, "run_times": {"this_property": ["r²SCAN single point with independent-particle optics (6 atoms, 392 k-points, 101 bands, k·p interpolation between the k-points): 52 s on 4 vCPUs (AMD EPYC)."]}}